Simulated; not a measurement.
{"formula": "AuIn3Ga3Ge2", "space_group": "P-62m", "property": "optical response and colour of a metal", "method": {"name": "r²SCAN", "program": "dft", "known_error": "In our tests on 21 metals, its reflectance near 633 nm missed the measured one by 4 percentage points in the median, but by 19 to 28 in copper, TiN and AuAl₂, and in an earlier test by 38 in VN."}, "notes": ["The spectrum is that of independent particles, without local fields or spin–orbit coupling. The free electrons' damping isn't calculated, but taken as 0.1 eV. The transitions between bands are smeared by 0.1 eV, and their lifetimes, which would smooth peaks and dips, are left out.", "A reflectance is a flat surface's at normal incidence, and the colour is that of its mirror reflection in daylight. They and ε are means over polarisations. The film is free-standing and has that mean ε, and the sunlight is AM1.5G. The sphere is far smaller than the wavelength, and a value for a range is a mean over photon energy.", "The lowest plasmon is taken as the first energy at which ε₁ rises through zero with an ε₂ under 2, or under 5 if that zero is sharp. The strongest peak of energy loss can lie far higher. Over 8 eV ε₁ often grazes zero, so the plasmon can be many eV wide, and another zero could have counted. Its energy hasn't been tested against measurement."], "values": {"unscreened_plasma_energy_of_free_electrons_eV": 6.21, "least_unscreened_plasma_energy_over_polarisations_eV": 5.97, "polarisation_of_plasmon_and_onset": "along c", "lowest_plasmon_eV": 13.44, "interband_onset_eV": null, "reflectance_percent": {"450 nm": 81, "550 nm": 82, "633 nm": 80, "650 nm": 80}, "permittivity_at_633_nm": {"ε1": -34, "ε2": 34}, "interband_ε2": {"0.5 eV": 188, "0.75 eV": 113, "1 eV": 79, "1.25 eV": 76, "1.5 eV": 58, "2 eV": 33, "3 eV": 11, "5 eV": 2.8}, "plasmonic_quality_−ε1/ε2_at_633_nm": 0.99, "colour_CIELAB": {"L*": 92, "a*": -1, "b*": 0, "C*": 1}, "sunlight_absorbed_by_an_opaque_piece_percent": 19, "daylight_through_a_10_nm_film_percent": 10, "width_of_hyperbolic_range_eV": 0.0, "absorption_of_a_small_sphere_in_water_um2_per_um3": {"400 to 700 nm": 5.9, "700 to 1350 nm": 1.7}, "mean_interband_ε2_from_800_to_2500_nm": 94}, "structure": {"cell": {"a": 7.168, "c": 4.209}, "sites": [["Au", "1a", 0, 0, 0], ["In", "3f", 0.4011, 0, 0], ["Ga", "3g", 0.749, 0, 0.5], ["Ge", "2d", "1/3", "2/3", 0.5]], "relaxed_in": "r²SCAN", "starting_structure": "a calculated one from the Alexandria database"}, "ground_state": {"method": "r²SCAN", "program": "dft", "energy_above_hull_meV_per_atom": 141, "magnetic_order": "none"}, "notes_on_the_results": {"notes": ["The free electrons' plasma energy is 6.21 eV (6.0 across c and 6.7 along c). The plasmon is given for light polarised along c, where the crystal conducts best. With the transitions between bands, the lowest plasmon lies at 13.44 eV, where that polarisation's ε₁ rises through zero and ε₂, with the free electrons' part, is 0.34.", "For light polarised along c, the ε₂ of the transitions between bands is already over 1 at 0.3 eV, the lowest energy that is looked at, so no onset is given. A clear window, in which it stays under 1 just above the plasmon, is looked for only where the plasmon lies under 5 eV.", "At 633 nm, depending on the polarisation, it reflects 82% across c and 75% along c, a contrast of 7 points.", "The absorption of a small sphere of it in water has no strong, clear peak between 0.5 and 5 eV, but rises to 71 μm² per μm³ by 5 eV. The sphere's plasmon needs ε₁ near −3.5 and a small ε₂."]}, "run_times": {"this_property": ["r²SCAN single point with independent-particle optics (9 atoms, 360 k-points, 118 bands, k·p interpolation between the k-points): 1.8 min on 4 vCPUs (AMD EPYC)."]}}